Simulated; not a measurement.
{"material": "amorphous SiO₂/largely crystalline HfO₂ with an oxide layer of 50% Tc and 50% Y, at 3.6×10¹⁴ cations/cm²", "family": "thinner and thicker dipole layers between amorphous silica and largely crystalline hafnia", "design": {"dopant": "Tc", "codopant": "Y", "share": 50, "cations": 4}, "added_cations_1e14_per_cm2": {"Tc": 1.81, "Y": 1.81}, "method": "Learned potentials made this structure. NEP89 quenched the two films, and PET-MAD relaxed them, and then, with every mass set to 25 u, melted the middle of the stack at 5000 K, held it at 3200 K for 4.5 ps, cooled it to 1400 K in 9 ps and then to 100 K, and relaxed it. r²SCAN at 500 eV (PAW, Γ point, dipole correction) then relaxed it for up to 12 steps, towards 0.12 eV/Å. Atoms tagged 0 stayed where the potentials put them, and those tagged 2 moved as one body. The undoped stacks' and crystalline oxides' values were calculated beforehand in the DFT code, with the same PAW files. A threshold shift is the vacuum step of a blank, which is the same stack with a layer of HfO₂, less this stack's. In trials with Tc alone, at eight cations a cell, no chain of bonds joined the silica to the hafnia in 8 of 11 cells. The shift of such a cell is that of two separate faces with the oxide between them, and not of a bonded gate stack. The blank's layer has as many cations as this one. What HSE06 adds to the blank is taken from a blank with eight. No cell was tested for whether bonds still join the silica to the hafnia.", "check_against_measurements": "At this dose the method failed its check. With La, Al and Y, mean shifts from the blank were 0.165 V off, where predicting no shift gives 0.166, though the three came out in the measured order. From the stack with no layer, which wasn't the check's zero, they were 0.05 V off. The measured values were interpolated or scaled from other doses, and the other elements and quantities are unchecked at this one. No measured shift was compared for Tc. Measured with Y alone, in other stacks: −0.14 V for 0.1 nm of its oxide, and −0.22 V for 0.7 nm (Zheng et al., IEEE Transactions on Electron Devices, 2022).", "limits": "There is no silicon channel, gate metal or fixed charge, and the layer was put at the interface by hand. The potentials have no explicit long-range electrostatics. PET-MAD's energies favour large dipoles more than r²SCAN's do, so it probably exaggerates differences between layers. The slab's free faces can set its gap. The melt's height is fixed by an assumed volume for each oxide, which the added thickness mostly repeats.", "note": "This is one small glass. Its step scatters from glass to glass by 0.6 to 1.2 V, depending on the layer, so only the mean of many is a prediction. A state's shares are as the DFT code divides it among the atoms, and another division would give other shares.", "zero_of_the_shifts": "The blank only adds HfO₂ to HfO₂, which should shift nothing, yet its vacuum step lies 0.21 ± 0.05 V from that of the stack with no layer, for an unknown cause. So the zero of these shifts is unsure by about that much, and those from the blank were mostly more negative than the measured ones.", "threshold_shift_of_all_cells_V": {"mean": -0.266, "standard_error": 0.083, "cells": 114, "mean_from_the_stack_with_no_layer": -0.044}, "r2SCAN": {"vacuum_step_hafnia_less_silica_eV": -1.257, "slab_gap_eV": 1.915, "highest_filled_state_shares": {"O": 0.95, "Si": 0.0, "Hf": 0.05, "Tc": 0.0, "Y": 0.0}, "lowest_empty_state_shares": {"O": 0.49, "Si": 0.0, "Hf": 0.03, "Tc": 0.48, "Y": 0.0}, "threshold_shift_V": -0.015, "largest_force_left_eV_per_angstrom": 0.093, "dopants": {"Tc": {"effective_coordination_number": 3.96, "oxygen_bond_angstrom": 1.73, "share_of_its_oxygens_on_Si": 0.0, "share_of_its_oxygens_on_Hf": 0.62}, "Y": {"effective_coordination_number": 4.99, "oxygen_bond_angstrom": 2.312, "share_of_its_oxygens_on_Si": 0.5, "share_of_its_oxygens_on_Hf": 0.5}}, "Si_O_Si_bridges": 40, "oxygens_on_one_Si": 15, "O_O_bonds": 0}, "structure_from_the_learned_potentials": {"cell_angstrom": [10.5, 10.5, 29.0], "elements": "O Si O O O Si Si Si Si O O Si O O O O Si O O O O O O Si O Si O O O O O Si O O O O Si O O Si O O Si O Si Si O O O Si Si Si Si O Si Si O Si O O O Si Si O O O O O O O O O O Hf O O O Hf Hf Hf O O O Hf O O O O Hf Hf Hf Hf O Hf Hf O O O O O Hf Hf O O O Hf Hf Hf O O O O O O O Hf O O O O O O O Hf O O Hf Hf Hf O O Hf O O O O Hf O O O O O O Hf Tc O Y O O Y Tc O O O O O O O", "tags": "10011101111111000001100011010111011110101011100001010001110100000111000122221112212121111111212211222121222122221112111221121212211122112211221211111111111111", "positions_angstrom": [[4.324, 9.892, 12.115], [4.524, 10.298, 6.008], [1.972, 4.996, 6.554], [3.236, 0.092, 9.89], [1.252, 3.206, 9.88], [3.748, 9.339, 16.285], [3.104, 3.962, 7.124], [9.428, 5.692, 12.136], [5.663, 9.265, 11.42], [0.84, 8.349, 10.715], [7.68, 0.234, 16.066], [0.596, 9.174, 12.132], [3.209, 1.879, 11.984], [9.267, 4.05, 11.963], [4.598, 0.019, 7.646], [3.506, 0.895, 5.345], [0.924, 6.164, 7.019], [7.426, 4.479, 6.401], [9.435, 8.549, 8.718], [0.129, 5.677, 13.228], [6.934, 10.228, 11.736], [1.912, 10.171, 6.949], [0.801, 6.593, 8.588], [9.848, 1.529, 6.352], [0.832, 8.596, 13.625], [8.092, 4.271, 16.194], [3.828, 8.836, 5.784], [8.899, 1.542, 12.118], [4.62, 3.964, 6.457], [4.217, 6.437, 18.131], [5.566, 5.357, 12.733], [10.414, 7.507, 9.662], [3.237, 8.404, 8.302], [7.324, 3.083, 10.582], [9.022, 8.383, 15.876], [8.065, 6.326, 12.728], [3.133, 0.357, 11.503], [7.57, 10.186, 7.601], [7.986, 2.638, 16.371], [2.565, 8.672, 6.828], [3.646, 7.854, 15.673], [9.697, 3.078, 6.759], [8.05, 2.924, 12.022], [5.995, 7.776, 11.888], [6.598, 6.293, 11.971], [2.15, 1.126, 6.228], [9.974, 0.565, 7.665], [9.91, 5.659, 6.635], [6.497, 2.114, 6.988], [2.41, 4.259, 9.89], [7.138, 0.727, 6.418], [8.48, 0.109, 11.484], [8.919, 4.444, 7.107], [8.658, 4.427, 8.725], [4.135, 9.626, 8.931], [7.299, 4.394, 9.634], [5.402, 9.153, 9.807], [0.396, 4.864, 14.656], [6.092, 4.233, 8.603], [1.593, 10.464, 11.978], [2.488, 2.455, 7.123], [8.942, 10.105, 8.483], [6.124, 3.7, 7.06], [1.508, 7.546, 6.345], [8.492, 1.073, 5.573], [6.987, 5.728, 10.484], [8.707, 0.276, 9.906], [9.736, 6.416, 10.697], [3.309, 4.565, 8.589], [6.03, 0.002, 5.472], [0.724, 1.404, 5.495], [2.665, 4.752, 11.347], [3.66, 2.764, 21.837], [5.41, 3.88, 22.119], [0.164, 5.29, 21.637], [5.404, 5.251, 23.588], [6.407, 7.588, 16.566], [5.557, 7.995, 18.473], [3.57, 4.945, 19.396], [7.163, 1.297, 23.228], [7.161, 0.04, 21.646], [10.346, 0.496, 15.06], [1.909, 0.001, 23.6], [5.888, 1.294, 16.786], [7.158, 8.014, 21.829], [3.756, 9.181, 17.949], [1.913, 9.308, 19.943], [6.932, 8.839, 14.277], [7.251, 4.911, 19.48], [0.158, 10.242, 19.431], [0.26, 3.01, 19.188], [0.642, 9.308, 15.507], [3.649, 5.291, 21.637], [9.543, 1.283, 16.696], [8.914, 3.879, 22.122], [8.907, 5.254, 23.589], [9.375, 1.359, 18.935], [9.824, 7.36, 19.301], [8.916, 0.001, 23.598], [5.411, 0.002, 23.602], [5.408, 9.132, 22.129], [5.575, 4.005, 14.179], [3.657, 0.04, 21.645], [1.176, 3.455, 14.339], [0.163, 2.764, 21.839], [3.654, 6.542, 23.222], [1.911, 3.881, 22.125], [7.268, 0.129, 19.551], [0.162, 0.042, 21.641], [0.157, 8.016, 21.832], [5.414, 2.444, 23.648], [1.903, 7.694, 23.652], [0.528, 2.56, 17.208], [9.468, 4.618, 15.399], [3.97, 1.346, 17.813], [3.662, 1.295, 23.228], [0.274, 5.03, 18.207], [6.972, 9.441, 17.976], [2.988, 4.299, 17.567], [1.913, 2.444, 23.656], [5.408, 7.692, 23.65], [6.558, 1.684, 18.635], [6.824, 4.825, 15.371], [7.156, 6.544, 23.218], [10.462, 10.006, 17.435], [7.153, 5.29, 21.633], [3.374, 0.149, 19.387], [8.909, 9.132, 22.125], [0.163, 1.293, 23.229], [5.385, 4.156, 19.879], [1.341, 5.798, 15.548], [3.175, 5.994, 16.236], [7.165, 2.765, 21.835], [8.904, 7.694, 23.649], [5.376, 9.576, 19.95], [1.942, 3.845, 20.01], [1.906, 9.132, 22.125], [3.656, 8.015, 21.838], [1.57, 1.276, 19.418], [2.441, 10.197, 15.828], [1.907, 5.252, 23.599], [8.912, 2.445, 23.655], [8.885, 9.508, 20.06], [0.156, 6.546, 23.222], [7.374, 8.906, 15.875], [8.986, 3.902, 20.002], [1.403, 3.019, 12.15], [5.184, 10.04, 15.968], [1.211, 7.58, 17.278], [2.765, 2.639, 16.217], [0.685, 6.643, 18.647], [9.504, 9.533, 12.092], [7.956, 4.93, 17.653], [6.996, 2.963, 13.201], [6.679, 6.777, 19.441], [3.811, 4.663, 15.007], [2.027, 6.511, 19.73], [4.954, 2.429, 15.491]]}, "structure_after_r2SCAN": {"cell_angstrom": [10.5, 10.5, 29.0], "elements": "O Si O O O Si Si Si Si O O Si O O O O Si O O O O O O Si O Si O O O O O Si O O O O Si O O Si O O Si O Si Si O O O Si Si Si Si O Si Si O Si O O O Si Si O O O O O O O O O O Hf O O O Hf Hf Hf O O O Hf O O O O Hf Hf Hf Hf O Hf Hf O O O O O Hf Hf O O O Hf Hf Hf O O O O O O O Hf O O O O O O O Hf O O Hf Hf Hf O O Hf O O O O Hf O O O O O O Hf Tc O Y O O Y Tc O O O O O O O", "tags": "10011101111111000001100011010111011110101011100001010001110100000111000122221112212121111111212211222121222122221112111221121212211122112211221211111111111111", "positions_angstrom": [[4.322, 9.957, 12.096], [4.524, 10.298, 6.008], [1.972, 4.996, 6.554], [3.24, 0.118, 9.855], [1.294, 3.108, 9.824], [4.013, 9.708, 16.063], [3.104, 3.962, 7.124], [9.525, 5.789, 12.074], [5.686, 9.371, 11.414], [0.851, 8.423, 10.681], [7.957, 0.602, 15.838], [0.617, 9.302, 12.059], [3.262, 1.947, 11.932], [9.464, 4.128, 11.974], [4.598, 0.019, 7.646], [3.506, 0.895, 5.345], [0.924, 6.164, 7.019], [7.426, 4.479, 6.401], [9.435, 8.549, 8.718], [0.245, 5.975, 13.101], [6.925, 10.392, 11.696], [1.912, 10.171, 6.949], [0.801, 6.593, 8.588], [9.848, 1.529, 6.352], [0.96, 8.808, 13.554], [8.291, 4.637, 16.005], [3.828, 8.836, 5.784], [8.982, 1.639, 12.04], [4.62, 3.964, 6.457], [4.467, 6.838, 17.931], [5.624, 5.41, 12.457], [10.444, 7.551, 9.628], [3.237, 8.404, 8.302], [7.348, 3.307, 10.686], [9.298, 8.739, 15.766], [8.107, 6.343, 12.616], [3.156, 0.433, 11.451], [7.57, 10.186, 7.601], [8.191, 3.003, 16.196], [2.565, 8.672, 6.828], [3.88, 8.223, 15.454], [9.697, 3.078, 6.759], [8.192, 3.06, 12.039], [6.102, 7.915, 11.921], [6.67, 6.419, 11.817], [2.15, 1.126, 6.228], [9.974, 0.565, 7.665], [9.91, 5.659, 6.635], [6.497, 2.114, 6.988], [2.4, 4.215, 9.879], [7.138, 0.727, 6.418], [8.491, 0.2, 11.46], [8.919, 4.444, 7.107], [8.658, 4.427, 8.725], [4.135, 9.626, 8.931], [7.298, 4.509, 9.607], [5.407, 9.183, 9.814], [0.61, 5.159, 14.486], [6.092, 4.233, 8.603], [1.561, 10.635, 11.853], [2.488, 2.455, 7.123], [8.942, 10.105, 8.483], [6.124, 3.7, 7.06], [1.508, 7.546, 6.345], [8.492, 1.073, 5.573], [7.03, 5.947, 10.294], [8.714, 0.311, 9.884], [9.75, 6.466, 10.622], [3.309, 4.565, 8.589], [6.03, 0.002, 5.472], [0.724, 1.404, 5.495], [2.547, 4.745, 11.334], [3.963, 3.172, 21.622], [5.713, 4.289, 21.904], [0.466, 5.699, 21.422], [5.706, 5.66, 23.373], [6.677, 7.934, 16.368], [5.833, 8.377, 18.247], [3.857, 5.352, 19.19], [7.466, 1.706, 23.013], [7.463, 0.449, 21.431], [10.629, 0.896, 14.862], [2.212, 0.41, 23.385], [6.157, 1.649, 16.574], [7.46, 8.423, 21.614], [4.026, 9.56, 17.727], [2.203, 9.701, 19.719], [7.256, 9.174, 14.097], [7.528, 5.308, 19.287], [0.452, 10.638, 19.23], [0.55, 3.402, 19.002], [0.902, 9.701, 15.357], [3.951, 5.7, 21.422], [9.8, 1.688, 16.504], [9.216, 4.288, 21.907], [9.21, 5.662, 23.374], [9.636, 1.745, 18.716], [10.102, 7.78, 19.071], [9.218, 0.41, 23.383], [5.713, 0.41, 23.387], [5.71, 9.54, 21.914], [5.767, 4.276, 14.062], [3.96, 0.448, 21.43], [1.357, 3.735, 14.18], [0.465, 3.173, 21.624], [3.956, 6.951, 23.007], [2.213, 4.29, 21.91], [7.567, 0.515, 19.342], [0.465, 0.45, 21.426], [0.459, 8.424, 21.617], [5.717, 2.853, 23.433], [2.205, 8.103, 23.437], [0.783, 2.953, 17.018], [9.685, 4.935, 15.243], [4.243, 1.713, 17.608], [3.964, 1.703, 23.013], [0.521, 5.419, 18.027], [7.272, 9.821, 17.761], [3.235, 4.7, 17.388], [2.216, 2.852, 23.44], [5.711, 8.1, 23.435], [6.822, 2.046, 18.423], [7.01, 5.193, 15.198], [7.458, 6.953, 23.003], [10.744, 10.41, 17.235], [7.456, 5.699, 21.418], [3.673, 0.527, 19.17], [9.211, 9.541, 21.91], [0.465, 1.702, 23.014], [5.67, 4.553, 19.668], [1.57, 6.087, 15.365], [3.391, 6.372, 16.05], [7.467, 3.174, 21.62], [9.206, 8.103, 23.434], [5.665, 9.958, 19.732], [2.23, 4.252, 19.804], [2.209, 9.541, 21.91], [3.958, 8.424, 21.623], [1.851, 1.675, 19.21], [2.717, 10.583, 15.611], [2.21, 5.661, 23.384], [9.214, 2.853, 23.44], [9.185, 9.902, 19.852], [0.459, 6.955, 23.007], [7.655, 9.269, 15.705], [9.276, 4.296, 19.792], [1.341, 2.897, 12.093], [5.467, 10.381, 15.763], [1.52, 7.922, 17.056], [2.994, 3.036, 16.012], [0.956, 7.027, 18.446], [9.513, 9.62, 12.073], [8.187, 5.312, 17.454], [7.246, 3.127, 13.298], [6.947, 7.176, 19.226], [4.031, 5.0, 14.871], [2.281, 6.898, 19.545], [5.134, 2.716, 15.284]]}, "run_times": ["melt and quench of 2 cells with the learned potential PET-MAD, 64 runs (158 atoms): 2,080 to 5,128 s each on 4 vCPUs (AMD EPYC, Intel Xeon).", "r²SCAN relaxation, 128 runs (158 atoms): 125 to 677 s each on 16 vCPUs (AMD EPYC, Intel Xeon).", "HSE06 single point, 3 runs (158 atoms): 720 to 1,061 s each on 16 vCPUs (AMD EPYC)."]}